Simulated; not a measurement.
{"formula": "CrCmO3", "space_group": "Pnma", "property": "effective masses", "method": {"name": "r²SCAN+U without spin–orbit coupling or phonons, as the bare bands' conductivity masses, averaged over each edge's carriers at 300 K", "program": "The DFT code and BoltzTraP2 26.3.1"}, "notes": ["A carrier's mass is the harmonic mean over directions.", "The distance to the next band is the least at one k-point, among the states within 0.1 eV of the edge.", "The moments are held in their order, which a real crystal may have lost at 300 K. Another order, even of nearly the same energy, can halve or double a heavy mass.", "These masses can depend strongly on the U, and with the same U two codes differed by a quarter in one of our tests. Real carriers in such a crystal may hop as small polarons, which are left out.", "In reality an actinide's 5f bands are much changed by spin–orbit coupling and by correlation, which are left out, so the figures for any edge that is made of them are only a rough guide.", "Coordinates of k are in the reciprocal axes of the conventional cell.", "The remaining notes are on the crystal's structure and ground state.", "Nearly all the compounds of Cm from which the hull is built are copies of like elements' compounds, so a missing competing phase is likelier than usual.", "In our tests on oxides, the gap in r²SCAN with a U missed measured ones by 0.5 eV on average, and was about as often too wide as too narrow.", "With spin–orbit coupling a gap in r²SCAN+U is usually too narrow, so it needn't be nearer the real one than the gap without.", "r²SCAN+U can choose the wrong magnetic order, or give one to a crystal that really has none."], "caution": "Some of these results are doubtful; see the notes after them.", "values": {"electron_mass_mₑ": 1.2, "electron_masses_by_direction_mₑ": {"along b": 0.98, "along c": 1.4, "along a": 1.4}, "electron_density_of_states_mass_mₑ": 4.3, "effective_density_of_conduction_states_at_300_K_per_cm3": 2.2e+20, "conduction_bottom_at": "Γ", "distance_to_the_next_conduction_band_of_its_spin_eV": 0.0, "hole_mass_mₑ": 6.6, "hole_masses_by_direction_mₑ": {"along c": 5.4, "along a": 7.3, "along b": 7.4}, "hole_density_of_states_mass_mₑ": 10, "effective_density_of_valence_states_at_300_K_per_cm3": 8.3e+20, "valence_top_at": "near k = (0.5, 0.15, 0.48)", "distance_to_the_next_valence_band_of_its_spin_eV": 0.0}, "structure": {"cell": {"a": 5.537, "b": 7.691, "c": 5.389}, "sites": [["Cr", "4a", 0, 0, 0], ["Cm", "4c", 0.052, 0.25, 0.4874], ["O", "4c", 0.4772, 0.25, 0.5875], ["O", "8d", 0.2075, 0.5462, 0.7057]], "relaxed_in": "r²SCAN+U (U = 1 eV on Cr)", "starting_structure": "a guess, made by putting other elements into another crystal's structure, with its cell estimated from like compounds, by learned potentials and a fit to DFT's volumes"}, "ground_state": {"method": "r²SCAN+U", "program": "dft", "energy_above_hull_meV_per_atom": 0, "magnetic_order": "antiferromagnetic"}, "notes_on_the_results": {"on_the_method": {"known_error": "We have no test on magnets or on bands as narrow as its holes', whose masses depend strongly on the functional and the U, and whose real carriers often hop as small polarons."}}, "run_times": {"this_property": ["r²SCAN+U single point with band energies, 7 runs (20 atoms, 180 k-points, spin-polarised): from 68 s (bands at 78 k-points) to 6.4 min (bands at 320 k-points) on 16 vCPUs, summing to 28 min.", "BoltzTraP2, band interpolation and Boltzmann transport (20 atoms, 18 bands, 638 irreducible k-points): 45 s on 4 vCPUs (AMD EPYC).", "Together these used 7.5 vCPU-hours."]}}